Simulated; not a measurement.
{"formula": "Eu2TmTaO6", "space_group": "C2/m", "property": "band gap", "method": {"name": "HSE06, without phonons or spin–orbit coupling", "program": "our DFT code", "known_error": "In our tests on three rock-salt chalcogenides of divalent europium, HSE06's gap was 1 to 1.5 eV narrower than the measured one, and we have no test on its other compounds."}, "notes": ["With divalent europium this gap depends on the code: VASP's is usually about 0.3 eV narrower than our DFT code's.", "Real 4f levels can lie within the gap, and absorb light below it.", "HSE06 with spin–orbit coupling isn't set up here for magnets.", "Spin–orbit coupling, which is left out, may change this gap.", "Coordinates of k are in the reciprocal axes of the conventional cell.", "The remaining notes are on the crystal's structure and ground state.", "Tm is calculated as trivalent, with its 4f electrons held in the core, so their moment and levels are left out. Its PAW file is pslibrary's, regenerated with an added f projector that was set by agreement with VASP.", "r²SCAN can make the volume of a compound of divalent Eu 5% too small. Tm's empty 4f level may really lie below the conduction band, and narrow the gap.", "r²SCAN puts europium's filled 4f states too high, so the real gap may be much wider than r²SCAN's.", "r²SCAN can choose the wrong magnetic order, or give one to a crystal that really has none."], "caution": "The crystal's structure or ground state is in some doubt; see the notes after the results.", "structure": {"cell": {"a": 9.942, "b": 5.784, "c": 5.821, "beta": 125.06}, "sites": [["Eu", "4i", 0.2482, 0, 0.7328], ["Tm", "2a", 0, 0, 0], ["Ta", "2d", 0, 0.5, 0.5], ["O", "4i", 0.2642, 0, 0.1721], ["O", "8j", 0.0518, 0.2592, 0.3159]], "relaxed_in": "r²SCAN", "starting_structure": "a calculated one from the Alexandria database"}, "values": {"band_gap_eV": 1.95, "gap_type": "direct", "valence_top_at": "Γ", "conduction_bottom_at": "Γ", "least_direct_gap_eV": 1.95, "band_gap_with_spin_orbit_eV": null}, "ground_state": {"method": "r²SCAN", "program": "our DFT code", "energy_above_hull_meV_per_atom": 10, "band_gap_eV": 0.24, "magnetic_order_without_the_4f_moments_of_Tm": "ferromagnetic", "kind_of_order_is_decided_in_this_method": false}, "notes_on_the_results": {"notes": ["Both edges belong to the majority spin.", "The valence bands are as high at the zone-boundary point k = (0.5, 0.5, 0), to within 0.01 eV.", "The remaining notes are on the crystal's structure and ground state.", "The crystal lies 10 meV per atom above another structure of this formula, one built by analogy with a form of Sr₂TmTaO₆, in space group P2_1/c.", "Going by its formulas, the lowest mixture of competing phases holds more trivalent Eu than the crystal does. r²SCAN binds that ion too weakly, and so puts the crystal too low against that mixture.", "The magnetic order is undecided, since the lowest states are too close to rank with confidence.", "The gap depends on the order: in r²SCAN and on the same k-points, another state, with opposed spins and no net moment, has a gap that is 0.12 eV wider.", "A further run in VASP shows that spin–orbit coupling may open, close or invert a gap in the ground state."]}, "run_times": {"this_property": ["Our DFT code, HSE06 single point with band energies (10 atoms, 60 k-points, bands at 5 k-points, spin-polarised): 1.9 min on 16 vCPUs (Intel Xeon)."]}}